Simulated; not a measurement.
{"formula": "Ta2VO6", "space_group": "P4_2/mnm", "property": "vacancy", "of": {"defect": "O vacancy", "site": ["O", "4f", 0.313, 0.313, 0], "charge": 0}, "method": {"name": "r²SCAN+U (U = 1 eV on V) supercell, relaxed in a fixed cell", "program": "dft"}, "notes": ["It is in an antiferromagnetic supercell of 108 atoms that repeats every 10.3 Å.", "With a U, the energy of elemental O has a shift that is fitted to measured formation enthalpies.", "In the compound the chemical potential of O is at most its element's, and wherever it is lower, the vacancy costs less by as much.", "Only the neutral defect was calculated, though in a crystal with a gap a charged one may cost less.", "An element's sites are numbered in the order in which the structure lists them.", "The values leave out spin–orbit coupling.", "The remaining notes are on the crystal's structure and ground state.", "In our tests on oxides, the gap in r²SCAN with a U missed measured ones by 0.5 eV on average, and was about as often too wide as too narrow.", "r²SCAN+U can choose the wrong magnetic order, or give one to a crystal that really has none."], "caution": "Some of these results are doubtful; see the notes after them.", "values": {"formation_energy_with_its_atom_put_in_its_element_eV": 6.88, "element_as": "O₂'s fitted energy", "change_of_net_moment_muB": 0.0}, "structure": {"cell": {"a": 4.778, "c": 9.149}, "sites": [["Ta", "4e", 0, 0, 0.3306], ["V", "2a", 0, 0, 0], ["O", "4f", 0.313, 0.313, 0], ["O", "8j", 0.2951, 0.2951, 0.3233]], "relaxed_in": "r²SCAN+U (U = 1 eV on V)", "starting_structure": "a measured one from the Crystallography Open Database"}, "ground_state": {"method": "r²SCAN+U", "program": "dft", "energy_above_hull_meV_per_atom": 0, "magnetic_order": "antiferromagnetic"}, "notes_on_the_results": {"notes": ["Of the sites that DFT relaxed, the cheapest is O1.", "Relaxing moves the nearest atoms: 2 Ta by 0.02 Å inwards on average; 1 V by 0.13 Å inwards.", "The crystal's gap in r²SCAN+U is 0.85 eV, and the vacancy leaves no level deep in it, and no free electrons or holes. Its filled levels lie in the valence band or near it, so any electrons that it frees lie that low, which doesn't rule out a deep donor.", "Taken as a simple anion's, the vacancy frees two electrons. A U can hold them on single atoms, so relaxations were started with them on chosen atoms, and with none chosen. In the lowest, no single atom with a U takes up much of them. Every start ended in that state. Other placements may be lower.", "A learned potential (PET-OMat) gave DFT its first guesses, and found no other low minimum by pushing the atoms around this vacancy. Also relaxed: another O1, at the same energy (its largest move is V's 0.11 Å); O2, 0.03 eV higher (its largest move is V's 0.13 Å); another O2, 0.03 eV higher (its largest move is V's 0.13 Å).", "The remaining notes are on the crystal's structure and ground state.", "Its volume ends 5% larger than in the measured structure from which it began, which is beyond the usual error.", "The lowest calculated mixture of competing phases rests on the fitted energy of V, with which that metal's compounds are usually off by 0.1 eV for each of its atoms, and seldom by over 0.3. Alloys and other metal-rich compounds of V are left out in r²SCAN+U, and one of them might lower the mixture."]}, "run_times": {"this_property": ["The learned potential PET-OMat, relaxations of a supercell with a vacancy (107 atoms, 4 defect positions): 68 s on 16 vCPUs (Intel Xeon).", "r²SCAN+U relaxation in a fixed cell, 13 runs (12 k-points, spin-polarised): from 3.0 min (108 atoms, 5 steps) to 4.8 min (107 atoms, 6 steps) on 16 vCPUs (AMD EPYC), summing to 52 min.", "r²SCAN+U single point, 6 runs (spin-polarised): from 16 s (36 atoms, 36 k-points) to 9.5 min (107 atoms, 45 k-points) on 16 vCPUs (AMD EPYC), summing to 34 min.", "Together these used 23 vCPU-hours.", "Its runs, timed or not, include those on the perfect crystal, but not any shared ones behind its element's energy."]}}